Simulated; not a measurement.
{"material": "amorphous Hf₀.₅Si₀.₅O₁.₄₅N₀.₃₆ on Si", "family": "amorphous insulators on silicon, germanium and other cubic channels", "design": {"channel": "Si", "host": "Hf", "guest": "Si", "share": 0.5, "nitrogen": 0.2}, "what": "one periodic stack of amorphous Hf₀.₅Si₀.₅O₁.₄₅N₀.₃₆ and Si(001), with two interfaces", "formula": "Hf21N18O73Si109", "method": "A stack is periodic, with two abrupt interfaces on Si(001), and has no native oxide, interlayer, hydrogen or fixed charge. The insulator has just enough extra anions to take the electrons of the faces' cut bonds. The insulator was melted and quenched between the faces by the learned potential PET-MAD, with every mass set to 25 u, under restraints that keep the channel whole, its back bonds free of anions, the anions apart and the film unpolarised. Then r²SCAN relaxed it for up to about eight steps at one k-point, with the channel's inner planes held, and lined up the two sides by the potentials at their atoms. The insulator's edges are medians over 6 cells of the glass alone, which PET-MAD quenched and r²SCAN relaxed. They are from PBE0 with 1/ε∞ of exact exchange, in one snapshot of PET-MAD's zero-point and 300 K vibrations. The channel's edges are HSE06's at r²SCAN's lattice, with the valence edge raised as spin–orbit coupling raises r²SCAN's. The code is our DFT code, but for the channel's lattice and spin–orbit shift and the glass's ε∞, which are VASP's.", "check_against_measurements": {"summary": "This method failed its check, against internal photoemission from one group on 12 channels and photoemission from seven groups on silicon. Between channels, a change in the insulator's conduction edge over the channel's valence edge was 0.68 eV off (root mean square), where 0.5 was allowed and predicting no change gives 0.70. A change of insulator was 0.69 eV off for electrons, against 0.64, and 0.87 for holes, against 0.92. Without silica, both were about twice as far off as predicting no change. Against internal photoemission, the conduction edges of insulators other than silica lay 0.5 eV too low on silicon, on average, and 0.5 eV too high on germanium. Barriers for holes were 0.7 eV too high on average, and Al₂O₃'s and HfO₂'s on silicon 0.9 to 2.3 eV too high. Nine of the alloy channels weren't compared, SiGe among them. The channel's gap, which the barrier for electrons subtracts, is unchecked, as are the density, the permittivity and the bonds.", "properties": {}}, "caveats": ["The potential feels no long-range field, and it sets where the ions near the interface end up, and so the interface's dipole. Melting eight pairs again in r²SCAN moved their mean barriers by up to 0.7 eV, and the standard errors leave that out.", "A stack has a gap if r²SCAN gives it over 0.3 eV at its one k-point. The others are averaged in, and the mean is unsound if they are the majority.", "By our own rule, a cell is partly crystallised if its cations' strongest Bragg peak is over half a perfect crystal's. Glassy ones have 0.15 to 0.4 of it, and some lie between.", "The hybrid's gaps of these glasses can miss those of real films by about 2 eV either way. Silica's is 9.9 eV against a measured 8.9 (Afanas'ev and Stesmans, 2000)."], "against_photoemission": "This very pair wasn't compared. In the check's Si₀.₅₇Hf₀.₄₃O₁.₂₆N₀.₄₉ on Si, the insulator's conduction edge over the channel's valence edge is 0.38 eV above one group's measured value, and the barrier for holes is 0.60 eV above one group's measured value. Nitrogen moves the valence edge, and this design may miss by another amount.", "this_stack": {"electron_barrier_ev": 1.491, "hole_barrier_ev": 3.181, "r2scan_gap_at_one_k_point_ev": 1.31}, "mean_of_all_stacks": {"electron_barrier_ev": 1.778, "hole_barrier_ev": 2.904, "percent_with_a_gap": 80.0}, "partly_crystallised": false, "strongest_bragg_peak_of_the_cations": 0.31, "mean_atom_of_the_channel_faces": {"bonds_to_insulator_anions": 2.0, "bonds_to_insulator_cations": 0.062, "bonds_along_the_face": 0.0, "share_with_under_four_bonds": 0.0}, "largest_force_left_ev_angstrom": 0.149, "quench_ps": 13.8, "structure_from_learned_potential": {"lattice_angstrom": [[10.88, 0.0, 0.0], [0.0, 10.88, 0.0], [0.0, 0.0, 31.586]], "sites_fractional": [["Si", 0.0324, 0.0354, 0.4228], ["Si", 0.235, 0.2386, 0.425], ["Si", 0.0372, 0.5056, 0.4328], ["Si", 0.2351, 0.725, 0.4345], ["Si", 0.5235, 0.0285, 0.4295], ["Si", 0.7482, 0.2273, 0.4324], ["Si", 0.532, 0.503, 0.4322], ["Si", 0.7271, 0.7265, 0.4335], ["Si", 0.1303, 0.3782, 0.3828], ["Si", 0.3792, 0.1263, 0.3861], ["Si", 0.1357, 0.8731, 0.3897], ["Si", 0.3794, 0.6174, 0.3921], ["Si", 0.6379, 0.3688, 0.3882], ["Si", 0.8828, 0.1327, 0.3831], ["Si", 0.626, 0.8734, 0.3902], ["Si", 0.8816, 0.6207, 0.3937], ["Si", 0.0026, 0.2571, 0.3415], ["Si", 0.2538, 0.9984, 0.3445], ["Si", 0.0005, 0.7503, 0.3474], ["Si", 0.2573, 0.5046, 0.3438], ["Si", 0.5037, 0.2532, 0.3445], ["Si", 0.7508, 0.9989, 0.3452], ["Si", 0.4989, 0.7491, 0.3468], ["Si", 0.757, 0.5022, 0.3462], ["Si", 0.125, 0.125, 0.3014], ["Si", 0.375, 0.375, 0.3014], ["Si", 0.125, 0.625, 0.3014], ["Si", 0.375, 0.875, 0.3014], ["Si", 0.625, 0.125, 0.3014], ["Si", 0.875, 0.375, 0.3014], ["Si", 0.625, 0.625, 0.3014], ["Si", 0.875, 0.875, 0.3014], ["Si", 0.0, 0.0, 0.2583], ["Si", 0.25, 0.25, 0.2583], ["Si", 0.0, 0.5, 0.2583], ["Si", 0.25, 0.75, 0.2583], ["Si", 0.5, 0.0, 0.2583], ["Si", 0.75, 0.25, 0.2583], ["Si", 0.5, 0.5, 0.2583], ["Si", 0.75, 0.75, 0.2583], ["Si", 0.125, 0.375, 0.2153], ["Si", 0.375, 0.125, 0.2153], ["Si", 0.125, 0.875, 0.2153], ["Si", 0.375, 0.625, 0.2153], ["Si", 0.625, 0.375, 0.2153], ["Si", 0.875, 0.125, 0.2153], ["Si", 0.625, 0.875, 0.2153], ["Si", 0.875, 0.625, 0.2153], ["Si", 0.0, 0.25, 0.1722], ["Si", 0.25, 0.0, 0.1722], ["Si", 0.0, 0.75, 0.1722], ["Si", 0.25, 0.5, 0.1722], ["Si", 0.5, 0.25, 0.1722], ["Si", 0.75, 0.0, 0.1722], ["Si", 0.5, 0.75, 0.1722], ["Si", 0.75, 0.5, 0.1722], ["Si", 0.125, 0.125, 0.1292], ["Si", 0.375, 0.375, 0.1292], ["Si", 0.125, 0.625, 0.1292], ["Si", 0.375, 0.875, 0.1292], ["Si", 0.625, 0.125, 0.1292], ["Si", 0.875, 0.375, 0.1292], ["Si", 0.625, 0.625, 0.1292], ["Si", 0.875, 0.875, 0.1292], ["Si", 0.9983, 0.003, 0.084], ["Si", 0.2511, 0.2503, 0.0876], ["Si", 0.9962, 0.5055, 0.0867], ["Si", 0.2466, 0.7517, 0.0855], ["Si", 0.5021, 0.0009, 0.0843], ["Si", 0.7489, 0.2467, 0.0837], ["Si", 0.4969, 0.5086, 0.0835], ["Si", 0.7438, 0.7509, 0.0866], ["Si", 0.1234, 0.376, 0.0474], ["Si", 0.3768, 0.1336, 0.0431], ["Si", 0.1272, 0.8778, 0.0416], ["Si", 0.3675, 0.6368, 0.0381], ["Si", 0.6235, 0.3794, 0.0422], ["Si", 0.8703, 0.1187, 0.037], ["Si", 0.6208, 0.8664, 0.0405], ["Si", 0.8656, 0.628, 0.0438], ["Si", 0.9901, 0.2715, 0.0021], ["Si", 0.271, 0.9939, 0.0004], ["Si", 0.9737, 0.7696, 0.0029], ["Si", 0.256, 0.4823, 0.0024], ["Si", 0.4755, 0.2845, 0.9993], ["Si", 0.7616, 0.9637, 0.994], ["Si", 0.4691, 0.7808, 0.9917], ["Si", 0.7739, 0.4744, 0.9995], ["N", 0.2616, 0.3842, 0.7683], ["O", 0.6827, 0.9884, 0.9505], ["Hf", 0.5148, 0.9514, 0.9281], ["O", 0.4208, 0.6393, 0.8252], ["Hf", 0.0442, 0.3148, 0.5267], ["Hf", 0.5962, 0.6788, 0.8007], ["O", 0.0267, 0.6807, 0.9658], ["O", 0.8462, 0.8871, 0.8297], ["N", 0.0425, 0.4074, 0.7134], ["O", 0.0317, 0.9222, 0.5985], ["Si", 0.9857, 0.0665, 0.5949], ["Si", 0.3743, 0.0275, 0.8556], ["N", 0.9918, 0.1337, 0.545], ["Hf", 0.4951, 0.3102, 0.8922], ["Si", 0.0224, 0.392, 0.856], ["O", 0.9442, 0.756, 0.8868], ["Si", 0.1098, 0.3479, 0.7596], ["O", 0.8753, 0.8684, 0.9825], ["O", 0.1504, 0.6273, 0.7935], ["Hf", 0.4043, 0.2611, 0.7771], ["N", 0.1598, 0.4751, 0.8706], ["Si", 0.7072, 0.99, 0.5854], ["Si", 0.0083, 0.813, 0.5644], ["N", 0.2271, 0.0245, 0.8728], ["Si", 0.7875, 0.4001, 0.9084], ["Si", 0.0067, 0.5752, 0.7894], ["O", 0.517, 0.701, 0.6457], ["N", 0.7934, 0.2495, 0.485], ["O", 0.688, 0.7793, 0.7578], ["Hf", 0.531, 0.3071, 0.6076], ["Hf", 0.6793, 0.3747, 0.5205], ["O", 0.526, 0.2563, 0.9521], ["O", 0.7496, 0.7682, 0.4821], ["O", 0.6288, 0.9716, 0.7017], ["O", 0.4685, 0.1162, 0.8859], ["O", 0.0258, 0.419, 0.4744], ["O", 0.5064, 0.4782, 0.6173], ["Si", 0.9043, 0.3301, 0.6994], ["Hf", 0.3904, 0.7196, 0.889], ["O", 0.198, 0.5053, 0.9519], ["O", 0.9691, 0.4176, 0.5663], ["O", 0.1294, 0.621, 0.4442], ["Hf", 0.503, 0.0753, 0.6729], ["N", 0.381, 0.0843, 0.8052], ["Si", 0.3822, 0.9907, 0.7632], ["O", 0.1091, 0.1968, 0.7567], ["O", 0.0898, 0.1384, 0.6221], ["O", 0.9234, 0.0812, 0.7873], ["O", 0.2898, 0.291, 0.9099], ["O", 0.9272, 0.6899, 0.5772], ["N", 0.0216, 0.4208, 0.8007], ["O", 0.6361, 0.5242, 0.7752], ["O", 0.8888, 0.3804, 0.9973], ["O", 0.4681, 0.0168, 0.4776], ["O", 0.1377, 0.763, 0.5452], ["Si", 0.7758, 0.2266, 0.6254], ["Si", 0.8452, 0.7479, 0.8475], ["Hf", 0.352, 0.396, 0.5161], ["O", 0.7127, 0.2953, 0.5824], ["O", 0.7435, 0.4861, 0.9489], ["O", 0.0344, 0.965, 0.7268], ["Si", 0.9982, 0.1006, 0.7439], ["O", 0.9164, 0.1831, 0.7108], ["Hf", 0.1216, 0.8163, 0.7503], ["N", 0.5029, 0.7517, 0.9389], ["O", 0.6781, 0.8395, 0.585], ["O", 0.9592, 0.62, 0.7426], ["O", 0.0572, 0.2542, 0.9575], ["O", 0.658, 0.3838, 0.8816], ["O", 0.6404, 0.2092, 0.6509], ["Hf", 0.0456, 0.6114, 0.9101], ["O", 0.3382, 0.0505, 0.5608], ["O", 0.4088, 0.1009, 0.7267], ["Si", 0.6452, 0.4303, 0.735], ["O", 0.401, 0.9435, 0.65], ["O", 0.2872, 0.7713, 0.4807], ["N", 0.2199, 0.3102, 0.5523], ["O", 0.566, 0.0299, 0.6002], ["O", 0.6242, 0.6185, 0.4373], ["Hf", 0.2825, 0.5066, 0.8178], ["O", 0.8249, 0.254, 0.9167], ["Si", 0.9019, 0.1631, 0.8847], ["N", 0.9192, 0.4731, 0.888], ["Si", 0.2607, 0.4368, 0.9105], ["O", 0.1979, 0.7386, 0.8919], ["N", 0.8659, 0.335, 0.6464], ["O", 0.1956, 0.0518, 0.9619], ["Si", 0.5882, 0.5708, 0.6478], ["N", 0.026, 0.2423, 0.8661], ["O", 0.4945, 0.89, 0.7655], ["Hf", 0.4937, 0.0871, 0.5337], ["O", 0.9854, 0.5751, 0.6558], ["O", 0.2952, 0.3154, 0.4642], ["O", 0.5935, 0.507, 0.6939], ["O", 0.7855, 0.3862, 0.7259], ["O", 0.392, 0.4986, 0.8979], ["O", 0.8992, 0.8783, 0.5354], ["Si", 0.0455, 0.569, 0.7023], ["N", 0.4396, 0.8866, 0.8686], ["Hf", 0.8823, 0.5095, 0.611], ["Si", 0.6354, 0.9154, 0.7493], ["O", 0.525, 0.4391, 0.4807], ["O", 0.9095, 0.6457, 0.8182], ["O", 0.1306, 0.1389, 0.4425], ["O", 0.7022, 0.7054, 0.85], ["O", 0.2733, 0.9037, 0.7477], ["O", 0.3937, 0.2103, 0.6343], ["O", 0.9835, 0.0398, 0.9004], ["O", 0.5509, 0.3174, 0.7442], ["O", 0.6946, 0.0158, 0.7815], ["Hf", 0.8599, 0.0666, 0.5078], ["N", 0.7405, 0.5358, 0.5374], ["O", 0.7924, 0.1121, 0.8532], ["O", 0.7217, 0.585, 0.6271], ["O", 0.6406, 0.1207, 0.4368], ["N", 0.4968, 0.2779, 0.543], ["O", 0.3668, 0.3876, 0.9897], ["Hf", 0.0945, 0.8975, 0.8701], ["O", 0.9419, 0.991, 0.4604], ["O", 0.3791, 0.7794, 0.5609], ["N", 0.3979, 0.9223, 0.9791], ["O", 0.4228, 0.3523, 0.831], ["O", 0.6876, 0.0326, 0.5353], ["O", 0.0907, 0.8612, 0.8109], ["Hf", 0.4795, 0.837, 0.609], ["Si", 0.8116, 0.0233, 0.8129], ["Hf", 0.7687, 0.7152, 0.5417], ["O", 0.1518, 0.6731, 0.7069], ["Hf", 0.249, 0.1751, 0.5945], ["O", 0.3002, 0.5704, 0.526], ["Si", 0.2751, 0.7184, 0.5295], ["Hf", 0.149, 0.1576, 0.9132], ["N", 0.8243, 0.0765, 0.6089]]}, "structure_after_r2scan": {"lattice_angstrom": [[10.88, 0.0, 0.0], [0.0, 10.88, 0.0], [0.0, 0.0, 31.586]], "sites_fractional": [["Si", 0.0309, 0.0316, 0.423], ["Si", 0.2306, 0.2353, 0.4243], ["Si", 0.0327, 0.506, 0.4323], ["Si", 0.2316, 0.7218, 0.4345], ["Si", 0.5231, 0.0274, 0.4302], ["Si", 0.7471, 0.225, 0.4341], ["Si", 0.5297, 0.5033, 0.4326], ["Si", 0.7253, 0.7236, 0.433], ["Si", 0.1268, 0.3772, 0.3831], ["Si", 0.3794, 0.1257, 0.3866], ["Si", 0.1355, 0.8714, 0.3898], ["Si", 0.3771, 0.6151, 0.3926], ["Si", 0.6369, 0.3678, 0.3894], ["Si", 0.881, 0.1308, 0.384], ["Si", 0.6247, 0.8723, 0.3907], ["Si", 0.8792, 0.6202, 0.3934], ["Si", 0.0003, 0.2551, 0.3416], ["Si", 0.2535, 0.998, 0.3445], ["Si", 0.9999, 0.7496, 0.3471], ["Si", 0.2553, 0.5025, 0.3438], ["Si", 0.5035, 0.2527, 0.3446], ["Si", 0.7495, 0.9982, 0.3453], ["Si", 0.4978, 0.7477, 0.3468], ["Si", 0.7552, 0.5008, 0.3461], ["Si", 0.125, 0.125, 0.3014], ["Si", 0.375, 0.375, 0.3014], ["Si", 0.125, 0.625, 0.3014], ["Si", 0.375, 0.875, 0.3014], ["Si", 0.625, 0.125, 0.3014], ["Si", 0.875, 0.375, 0.3014], ["Si", 0.625, 0.625, 0.3014], ["Si", 0.875, 0.875, 0.3014], ["Si", 0.0, 0.0, 0.2583], ["Si", 0.25, 0.25, 0.2583], ["Si", 0.0, 0.5, 0.2583], ["Si", 0.25, 0.75, 0.2583], ["Si", 0.5, 0.0, 0.2583], ["Si", 0.75, 0.25, 0.2583], ["Si", 0.5, 0.5, 0.2583], ["Si", 0.75, 0.75, 0.2583], ["Si", 0.125, 0.375, 0.2153], ["Si", 0.375, 0.125, 0.2153], ["Si", 0.125, 0.875, 0.2153], ["Si", 0.375, 0.625, 0.2153], ["Si", 0.625, 0.375, 0.2153], ["Si", 0.875, 0.125, 0.2153], ["Si", 0.625, 0.875, 0.2153], ["Si", 0.875, 0.625, 0.2153], ["Si", 0.0, 0.25, 0.1722], ["Si", 0.25, 0.0, 0.1722], ["Si", 0.0, 0.75, 0.1722], ["Si", 0.25, 0.5, 0.1722], ["Si", 0.5, 0.25, 0.1722], ["Si", 0.75, 0.0, 0.1722], ["Si", 0.5, 0.75, 0.1722], ["Si", 0.75, 0.5, 0.1722], ["Si", 0.125, 0.125, 0.1292], ["Si", 0.375, 0.375, 0.1292], ["Si", 0.125, 0.625, 0.1292], ["Si", 0.375, 0.875, 0.1292], ["Si", 0.625, 0.125, 0.1292], ["Si", 0.875, 0.375, 0.1292], ["Si", 0.625, 0.625, 0.1292], ["Si", 0.875, 0.875, 0.1292], ["Si", 0.9976, 0.0018, 0.0843], ["Si", 0.2513, 0.2508, 0.0879], ["Si", 0.9961, 0.5043, 0.0869], ["Si", 0.2455, 0.7521, 0.0857], ["Si", 0.5012, 0.0005, 0.0847], ["Si", 0.7488, 0.2465, 0.0842], ["Si", 0.4961, 0.5075, 0.084], ["Si", 0.7442, 0.7502, 0.0868], ["Si", 0.1203, 0.3722, 0.0475], ["Si", 0.3751, 0.1323, 0.0435], ["Si", 0.125, 0.8764, 0.0415], ["Si", 0.3643, 0.634, 0.0385], ["Si", 0.6219, 0.3777, 0.0426], ["Si", 0.8664, 0.1157, 0.0379], ["Si", 0.6172, 0.8632, 0.0412], ["Si", 0.8643, 0.6249, 0.0439], ["Si", 0.9868, 0.2658, 0.0033], ["Si", 0.2692, 0.9937, 0.0015], ["Si", 0.9711, 0.7671, 0.0036], ["Si", 0.2523, 0.4789, 0.003], ["Si", 0.4732, 0.2832, 0.0003], ["Si", 0.7576, 0.9612, 0.9959], ["Si", 0.4662, 0.7776, 0.9929], ["Si", 0.7729, 0.4704, 0.0001], ["N", 0.2574, 0.3837, 0.7678], ["O", 0.6779, 0.9868, 0.9525], ["Hf", 0.5104, 0.9488, 0.9295], ["O", 0.4175, 0.6382, 0.8247], ["Hf", 0.0277, 0.3073, 0.5241], ["Hf", 0.5892, 0.6842, 0.7976], ["O", 0.0228, 0.6815, 0.9649], ["O", 0.8467, 0.8867, 0.8284], ["N", 0.035, 0.4065, 0.7123], ["O", 0.0198, 0.9156, 0.6], ["Si", 0.9737, 0.0604, 0.5949], ["Si", 0.3687, 0.0236, 0.8562], ["N", 0.9811, 0.1241, 0.5449], ["Hf", 0.4886, 0.3071, 0.8927], ["Si", 0.0175, 0.3912, 0.8548], ["O", 0.9354, 0.7539, 0.8859], ["Si", 0.106, 0.3486, 0.7581], ["O", 0.8716, 0.8665, 0.9842], ["O", 0.1482, 0.6225, 0.7918], ["Hf", 0.3965, 0.2571, 0.7767], ["N", 0.1557, 0.4727, 0.8697], ["Si", 0.6959, 0.9847, 0.585], ["Si", 0.9991, 0.8085, 0.5648], ["N", 0.2204, 0.019, 0.8726], ["Si", 0.7835, 0.3976, 0.9076], ["Si", 0.0034, 0.5734, 0.7874], ["O", 0.5067, 0.6965, 0.6466], ["N", 0.7945, 0.2485, 0.4873], ["O", 0.6901, 0.7765, 0.7546], ["Hf", 0.518, 0.3027, 0.607], ["Hf", 0.671, 0.3719, 0.5201], ["O", 0.5219, 0.2575, 0.9524], ["O", 0.753, 0.7667, 0.4816], ["O", 0.6185, 0.9663, 0.699], ["O", 0.4599, 0.1135, 0.8873], ["O", 0.0151, 0.422, 0.4744], ["O", 0.4933, 0.4722, 0.6187], ["Si", 0.8959, 0.3282, 0.6988], ["Hf", 0.3855, 0.7185, 0.8889], ["O", 0.1942, 0.502, 0.9523], ["O", 0.9551, 0.4039, 0.5659], ["O", 0.125, 0.6199, 0.4457], ["Hf", 0.4904, 0.0703, 0.6712], ["N", 0.3774, 0.0791, 0.8057], ["Si", 0.3831, 0.9847, 0.7639], ["O", 0.1098, 0.1973, 0.7547], ["O", 0.0773, 0.1332, 0.6222], ["O", 0.9319, 0.0753, 0.7866], ["O", 0.2821, 0.2886, 0.9108], ["O", 0.9174, 0.6842, 0.5764], ["N", 0.0158, 0.4191, 0.7993], ["O", 0.63, 0.5262, 0.7749], ["O", 0.8877, 0.3766, 0.9981], ["O", 0.4603, 0.0111, 0.4774], ["O", 0.1285, 0.7599, 0.5456], ["Si", 0.7638, 0.2219, 0.625], ["Si", 0.8408, 0.7465, 0.8453], ["Hf", 0.3402, 0.3925, 0.5157], ["O", 0.7007, 0.2907, 0.5822], ["O", 0.7414, 0.4801, 0.9493], ["O", 0.0404, 0.9658, 0.7245], ["Si", 0.0005, 0.0998, 0.7422], ["O", 0.9118, 0.182, 0.7115], ["Hf", 0.1217, 0.8129, 0.7474], ["N", 0.4964, 0.7504, 0.9394], ["O", 0.6668, 0.8335, 0.5847], ["O", 0.9553, 0.6205, 0.7411], ["O", 0.0499, 0.245, 0.9581], ["O", 0.6516, 0.3813, 0.882], ["O", 0.6274, 0.2049, 0.6504], ["Hf", 0.0403, 0.6131, 0.9093], ["O", 0.3276, 0.0477, 0.5603], ["O", 0.4066, 0.0942, 0.7271], ["Si", 0.6379, 0.4289, 0.7355], ["O", 0.3904, 0.9355, 0.65], ["O", 0.2813, 0.7691, 0.4811], ["N", 0.2059, 0.3037, 0.5504], ["O", 0.5544, 0.0237, 0.5999], ["O", 0.6213, 0.618, 0.4414], ["Hf", 0.281, 0.5046, 0.8176], ["O", 0.8206, 0.2507, 0.915], ["Si", 0.8983, 0.162, 0.8824], ["N", 0.9145, 0.4716, 0.8873], ["Si", 0.2541, 0.4346, 0.9102], ["O", 0.1911, 0.7375, 0.8906], ["N", 0.854, 0.33, 0.6464], ["O", 0.1976, 0.0514, 0.9619], ["Si", 0.5758, 0.5651, 0.6487], ["N", 0.023, 0.2418, 0.8654], ["O", 0.4999, 0.8873, 0.7676], ["Hf", 0.4826, 0.0838, 0.5329], ["O", 0.9702, 0.5702, 0.6543], ["O", 0.2887, 0.3124, 0.4641], ["O", 0.5802, 0.5034, 0.6952], ["O", 0.7782, 0.3846, 0.7262], ["O", 0.3859, 0.4956, 0.8976], ["O", 0.8889, 0.8768, 0.537], ["Si", 0.0365, 0.5672, 0.6997], ["N", 0.4356, 0.8851, 0.8697], ["Hf", 0.8675, 0.5032, 0.6089], ["Si", 0.637, 0.9123, 0.7463], ["O", 0.5186, 0.4382, 0.4809], ["O", 0.9078, 0.644, 0.817], ["O", 0.1264, 0.1372, 0.4436], ["O", 0.6968, 0.708, 0.8468], ["O", 0.2786, 0.8918, 0.7485], ["O", 0.3796, 0.2055, 0.6335], ["O", 0.9778, 0.0375, 0.8984], ["O", 0.5456, 0.3156, 0.7464], ["O", 0.7014, 0.0142, 0.7768], ["Hf", 0.8509, 0.0576, 0.5066], ["N", 0.7306, 0.5311, 0.5412], ["O", 0.7905, 0.1121, 0.8498], ["O", 0.7106, 0.5764, 0.6293], ["O", 0.6409, 0.1168, 0.4424], ["N", 0.4861, 0.2743, 0.5427], ["O", 0.3642, 0.3853, 0.9909], ["Hf", 0.0867, 0.8955, 0.8669], ["O", 0.9416, 0.9851, 0.461], ["O", 0.3692, 0.7738, 0.5613], ["N", 0.3957, 0.9192, 0.9815], ["O", 0.414, 0.346, 0.8309], ["O", 0.677, 0.0276, 0.5351], ["O", 0.0886, 0.8549, 0.8079], ["Hf", 0.4696, 0.8301, 0.6089], ["Si", 0.814, 0.0221, 0.81], ["Hf", 0.7601, 0.7115, 0.5409], ["O", 0.1453, 0.6692, 0.7036], ["Hf", 0.2344, 0.1705, 0.5929], ["O", 0.2893, 0.5667, 0.527], ["Si", 0.2655, 0.7145, 0.5292], ["Hf", 0.1444, 0.1534, 0.9134], ["N", 0.8119, 0.0709, 0.6094]]}, "definitions": "The barrier for holes is the channel's valence edge less the insulator's, and that for electrons is the insulator's conduction edge less the channel's. By our own rule, the glass's valence edge passes over one filled level for every 20 anions, which in oxides usually puts it 0.2 to 0.7 eV under the highest, and with nitrogen can put it further. Its conduction edge passes over up to as many empty levels that are spread over fewer than ten atoms.", "run_times": ["r²SCAN and HSE06 on the channel's crystal in our DFT code (8 atoms): 26 s on 16 vCPUs (Intel Xeon).", "melt, quench and vibrations of the glass with PET-MAD, 6 runs (107 atoms): 2,197 to 2,683 s each on 4 vCPUs (AMD EPYC).", "r²SCAN relaxation of the glass in our DFT code, 6 runs (107 atoms): 166 to 1,080 s each on 16 vCPUs (AMD EPYC, Intel Xeon).", "levels of the glass in our DFT code, once with HSE06 and twice with dielectric-dependent PBE0, 6 runs (107 atoms): 377 to 903 s each on 16 vCPUs (AMD EPYC, Intel Xeon).", "melt and quench of the insulator on the channel with PET-MAD, 10 runs (221 atoms): 871 to 4,599 s each on 16 vCPUs (AMD EPYC).", "r²SCAN relaxation of the stack in our DFT code, 10 runs (221 atoms): 162 to 414 s each on 16 vCPUs (AMD EPYC, Intel Xeon)."]}